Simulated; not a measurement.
{"formula": "Zr3AlC2", "space_group": "P6_3/mmc", "property": "surface energy and work function", "of": {"face": "(1 0 -1 0)", "termination": "half a plane of ZrAl, with ZrC at 0.96 Å beneath it as cut"}, "method": {"name": "r²SCAN on a slab", "program": "dft", "known_error": "In our r²SCAN tests, work functions were 0.2 eV too low on average and up to 0.7 (37 faces of 16 crystals), and five elements' mean surface energies within 21% of measurement; compounds' are untested."}, "notes": ["The surface stress is rough: in our test on one face of a metal, it went from 0.8 to 1.9 N/m with the mesh and the thickness.", "The cut leaves half of one plane on each side, and a face that ends in a whole plane can have very different values.", "The cut breaks 27.1 Zr–Zr (3.23 to 3.34 Å), 15.0 Zr–C (2.26 to 2.39 Å) and 6.0 Zr–Al (3.07 Å) bonds per nm², for the two new faces together.", "The slab is bare and stoichiometric. A learned potential (PET-OMat) chose its cut and starting positions, from which r²SCAN relaxed it. A reconstruction may have been missed, and no other thickness was tried."], "caution": "Some of these results are doubtful; see the notes after them.", "structure": {"cell": {"a": 3.335, "c": 19.937}, "sites": [["Zr", "2a", 0, 0, 0], ["Zr", "4f", "1/3", "2/3", 0.1304], ["Al", "2b", 0, 0, 0.25], ["C", "4f", "1/3", "2/3", 0.5709]], "relaxed_in": "r²SCAN", "starting_structure": "a calculated one from the Open Quantum Materials Database", "slab": {"atoms": 48, "thickness_A": 11.6, "surface_cell": {"a": 3.34, "b": 19.94, "gamma": 90.0}}}, "values": {"surface_energy_J_per_m2": 2.38, "work_function_eV": 3.7, "tensile_surface_stress_averaged_over_directions_N_per_m": 0.1, "outer_atoms_move_out_from_slab_middle_A": {"Zr": -0.22, "Al": -1.38}}, "ground_state": {"method": "r²SCAN", "program": "dft", "energy_above_hull_meV_per_atom": 18, "magnetic_order": "none"}, "notes_on_the_results": {"notes": ["Relaxing moves Al atoms by up to 1.4 Å, so the values are of a face that has rearranged, and may no longer end as it was cut.", "Another cut of this face gives 2.65 J/m², as the mean of its two sides."]}, "run_times": {"this_property": ["The learned potential PET-OMat, first guess at the structure, which DFT may not use (12 atoms): 12 s on 4 vCPUs (AMD EPYC).", "The learned potential PET-OMat, screening and relaxations of candidate slabs, 4 runs: from 86 s (at most 112 atoms, 1 face) to 4.0 min (at most 112 atoms, 13 faces) on 16 vCPUs (AMD EPYC), summing to 9.4 min.", "r²SCAN relaxation in a fixed cell, 4 runs (cell with vacuum): from 10 s (12 atoms, 121 k-points, 4 steps) to 6.6 min (48 atoms, 22 k-points, 7 steps) on 16 vCPUs (AMD EPYC), summing to 16 min.", "r²SCAN single point (12 atoms, 289 k-points, cell with vacuum): 11 s on 4 vCPUs (AMD EPYC).", "r²SCAN single point, 6 runs: from 4 s (12 atoms, 1,156 k-points) to 2.4 min (48 atoms, 51 k-points, cell with vacuum) on 16 vCPUs, summing to 7.0 min.", "Together these used 8.5 vCPU-hours.", "These runs were for 4 cuts of its faces together."]}}